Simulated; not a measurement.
{"formula": "La3MgPt8", "space_group": "R3m", "property": "optical response and colour of a metal", "method": {"name": "r²SCAN", "program": "dft", "known_error": "In our tests on 21 metals, its reflectance near 633 nm missed the measured one by 4 percentage points in the median, but by 19 to 28 in copper, TiN and AuAl₂, and in an earlier test by 38 in VN."}, "notes": ["The spectrum is that of independent particles, without local fields or spin–orbit coupling. The free electrons' damping isn't calculated, but taken as 0.1 eV. The transitions between bands are smeared by 0.1 eV, and their lifetimes, which would smooth peaks and dips, are left out.", "A reflectance is a flat surface's at normal incidence, and the colour is that of its mirror reflection in daylight. They and ε are means over polarisations. The film is free-standing and has that mean ε, and the sunlight is AM1.5G. The sphere is far smaller than the wavelength, and a value for a range is a mean over photon energy.", "r²SCAN misplaces the f levels of La, so the transitions from or to them are unreliable.", "The lowest plasmon is taken as the first energy at which ε₁ rises through zero with an ε₂ under 2, or under 5 if that zero is sharp. The strongest peak of energy loss can lie far higher. Over 8 eV ε₁ often grazes zero, so the plasmon can be many eV wide, and another zero could have counted. Its energy hasn't been tested against measurement."], "structure": {"cell": {"a": 5.478, "c": 26.811}, "sites": [["La", "3a", 0, 0, 0], ["La", "3a", 0, 0, 0.1279], ["La", "3a", 0, 0, 0.5119], ["Mg", "3a", 0, 0, 0.6368], ["Pt", "3a", 0, 0, 0.3162], ["Pt", "3a", 0, 0, 0.8168], ["Pt", "9b", 0.1675, 0.8325, 0.3991], ["Pt", "9b", 0.1673, 0.8327, 0.901]], "relaxed_in": "r²SCAN", "starting_structure": "a calculated one from the Alexandria database"}, "values": {"unscreened_plasma_energy_of_free_electrons_eV": 3.04, "least_unscreened_plasma_energy_over_polarisations_eV": 2.9, "polarisation_of_plasmon_and_onset": "none, as they are those of the mean ε", "lowest_plasmon_eV": 12.24, "interband_onset_eV": null, "reflectance_percent": {"450 nm": 52, "550 nm": 55, "633 nm": 52, "650 nm": 52}, "permittivity_at_633_nm": {"ε1": 2.6, "ε2": 20}, "interband_ε2": {"0.5 eV": 72, "0.75 eV": 49, "1 eV": 40, "1.25 eV": 33, "1.5 eV": 28, "2 eV": 20, "3 eV": 15, "5 eV": 8.9}, "colour_CIELAB": {"L*": 78, "a*": -2, "b*": 1, "C*": 2}, "sunlight_absorbed_by_an_opaque_piece_percent": 42, "daylight_through_a_10_nm_film_percent": 21, "width_of_hyperbolic_range_eV": 0.0, "absorption_of_a_small_sphere_in_water_um2_per_um3": {"400 to 700 nm": 14, "700 to 1350 nm": 4.9}, "mean_interband_ε2_from_800_to_2500_nm": 42}, "ground_state": {"method": "r²SCAN", "program": "dft", "energy_above_hull_meV_per_atom": 28, "magnetic_order": "none"}, "notes_on_the_results": {"notes": ["The free electrons' plasma energy is 3.04 eV (3.1 across c and 2.9 along c). The mean ε₁ first rises through zero at 0.88 eV, but with an ε₂ of 44 that is too damped to count as a plasmon. The lowest zero that is sharp, or has little loss, is the plasmon at 12.24 eV.", "The mean ε₂ of the transitions between bands is already over 1 at 0.3 eV, the lowest energy that is looked at, so no onset is given. A clear window, in which it stays under 1 just above the plasmon, is looked for only where the plasmon lies under 5 eV.", "The absorption of a small sphere of it in water has no strong, clear peak between 0.5 and 5 eV, but rises to 56 μm² per μm³ by 5 eV. The sphere's plasmon needs ε₁ near −3.5 and a small ε₂.", "From 0.83 eV to 1.19 eV, ε₁ is negative for one polarisation and positive for another, and that is the widest of several such stretches. But to count as hyperbolic it has to be larger in size than ε₂ in both, and no such range is 0.05 eV wide. Within that stretch it comes nearest at 1.12 eV, where ε is −2.8 + 35i across c and 3.6 + 35i along c."]}, "run_times": {"this_property": ["r²SCAN single point with independent-particle optics (12 atoms, 256 k-points, 238 bands, k·p interpolation between the k-points): 4.0 min on 4 vCPUs (AMD EPYC)."]}}